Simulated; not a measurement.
{"formula": "Al3TiN4", "space_group": "Pm-3m", "property": "plasma frequency and Fermi velocity", "method": {"name": "r²SCAN", "program": "The DFT code and BoltzTraP2 26.3.1", "known_error": "In our tests on 28 metals, its plasma frequencies missed the measured ones by 13% in the median and were mostly too high, most of all in the magnets Fe and FeSn, at 1.7 and 2.6 times the measured."}, "notes": ["BoltzTraP2 interpolated the bands from 110 irreducible k-points. The sums over the Fermi surface are at 300 K, without spin–orbit coupling. The plasma frequency is Drude's, unscreened. All electrons are taken to have one mean free path λ, which isn't calculated. Correlations that make electrons heavier are left out.", "These are the figures of the magnetic order that is given, and can change much with that order."], "caution": "The crystal's structure or ground state is in some doubt; see the notes after the results.", "values": {"plasma_frequency_eV": 4.57, "rms_fermi_velocity_1e5_m_per_s": 6.46, "resistivity_times_mean_free_path_1e-16_ohm_m2": 15.2, "spin_polarisation_of_current_percent": 8}, "structure": {"cell": {"a": 4.109}, "sites": [["Al", "3c", 0, 0.5, 0.5], ["Ti", "1a", 0, 0, 0], ["N", "1b", 0.5, 0.5, 0.5], ["N", "3d", 0.5, 0, 0]], "relaxed_in": "r²SCAN", "starting_structure": "an ordered model of a disordered alloy, made by putting other elements into a structure from the Materials Project or the Crystallography Open Database and relaxing it with the learned potential PET-OMat"}, "ground_state": {"method": "r²SCAN", "program": "dft", "energy_above_hull_meV_per_atom": 293, "magnetic_order": "ferromagnetic", "kind_of_order_is_decided_in_this_method": false}, "notes_on_the_results": {"notes": ["The mean plasma frequency is 3.35 eV for the majority spin and 3.10 eV for the minority spin, which add in squares. In these sums the two spins have 0.09 and 0.08 states per eV and atom, with root-mean-square velocities of 6.45 and 6.47 × 10⁵ m/s. With one relaxation time, the current's spin polarisation is 8%, in favour of the majority spin.", "The remaining notes are on the crystal's structure and ground state.", "The magnetic order is undecided, since the lowest states are too close to rank with confidence. DFT often gives a metal weak moments that the real one lacks, so this one's may not be real."]}, "run_times": {"this_property": ["r²SCAN single point with band energies, 2 runs (8 atoms, 1,372 k-points, spin-polarised): 9 s (bands at 56 k-points) and 11 s (bands at 110 k-points) on 4 vCPUs (AMD EPYC).", "r²SCAN single point with band energies (8 atoms, 1,372 k-points, bands at 320 k-points, spin-polarised): 6 s on 16 vCPUs (AMD EPYC).", "BoltzTraP2, band interpolation and Boltzmann transport, 2 runs (8 atoms, 6 bands): 9 s (56 irreducible k-points) and 9 s (110 irreducible k-points) on 4 vCPUs (AMD EPYC).", "Together these used 4.1 vCPU-minutes."]}}